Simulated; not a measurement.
{"formula": "MgB4", "space_group": "Pnma", "property": "relaxed structure and ground state", "method": {"name": "MS2", "program": "VASP 6.6.1", "in_general": "The crystal is relaxed with density functional theory in VASP, a plane-wave PAW code, using MS2, a meta-GGA functional, with spin. DFT starts from a learned potential's guess (PET-MAD or PET-OMat) where that lies near the starting structure, and from the starting structure too where the guess goes far. A few collinear magnetic orders are tried wherever a moment survives, and the relaxation keeps the starting symmetry unless such an order lowers it. All this is at 0 K, for perfectly ordered crystals, without zero-point energy, spin–orbit coupling, a Hubbard U or long-range dispersion forces. VASP gives the energies, forces and stresses, and our own optimiser moves the atoms and the cell, with the stress corrected for the finite cutoff. In our tests, runs on one structure settled in states up to 0.17 eV per atom apart, and volumes were up to 8% too small."}, "structure": {"cell": {"a": 5.443, "b": 4.372, "c": 7.404}, "sites": [["Mg", "4c", 0.0469, 0.25, 0.1364], ["B", "4c", 0.0554, 0.25, 0.6472], ["B", "4c", 0.2223, 0.25, 0.8461], ["B", "8d", 0.1319, 0.058, 0.4358]], "relaxed_in": "MS2", "starting_structure": "a measured one from the Crystallography Open Database", "before_relaxation": {"space_group": "Pnma", "cell": {"a": 5.464, "b": 4.428, "c": 7.472}, "sites": [["Mg", "4c", 0.051, 0.25, 0.136], ["B", "4c", 0.059, 0.25, 0.646], ["B", "4c", 0.225, 0.25, 0.843], ["B", "8d", 0.13, 0.058, 0.434]]}}, "values": {"volume_Å3_per_atom": 8.81, "density_g_per_cm3": 2.55, "formation_energy_eV_per_atom": -0.139, "band_gap_eV": 0.37, "least_direct_gap_eV": 0.84, "magnetic_order": "none"}, "measured": ["Measured at an unlisted temperature: a = 5.464 Å, b = 4.428 Å and c = 7.472 Å (Comptes Rendus Hebdomadaires des Seances de l'Academie des Sciences, Serie C, Sciences Chimiques 275, 41, 1972; COD 1511477). The relaxed volume is 2.5% smaller. In the measured cell, the relaxed fractional coordinates put every atom within 0.03 Å of its measured place."], "notes_on_the_results": {"notes": ["Relaxed MgB₄: space group Pnma, 20 atoms in the primitive cell, 8.81 Å³ per atom, 2.55 g/cm³", "Neighbours: Mg has 13 B at 2.35 to 2.96 Å and 2 Mg at 3.02 Å [2 more B at 3.08 Å]. B1 has 6 B at 1.73 to 1.82 Å and 2 Mg at 2.77 Å. B2 has 4 B (2 at 1.70, 1 at 1.73 and 1 at 1.81 Å) and 3 Mg (1 at 2.35 and 2 at 2.64 Å). B3 has 5 B at 1.68 to 1.82 Å and 3 Mg (1 at 2.41, 1 at 2.47 and 1 at 2.66 Å).", "Formation energy: −0.139 eV per atom, from hcp Mg (space group P6_3/mmc) and α-rhombohedral B (space group R-3m).", "Magnetism: no moments survive from a start with parallel spins.", "Band gap (MS2): 0.37 eV, indirect, from Γ to a point near k = (0.33, 0, 0.44). The least direct gap is 0.84 eV, at a point near k = (0, 0, 0.17). Here k is in the reciprocal axes of the conventional cell."]}, "run_times": {"this_calculation": ["VASP, MS2 single point, 2 runs (20 atoms): 2.0 min (36 k-points, spin-polarised, light settings) and 2.4 min (120 k-points) on 4 vCPUs (AMD EPYC).", "The learned potential PET-OMat, finite-difference Hessian to precondition DFT's relaxation (20 atoms): 11 s on 4 vCPUs (Intel Xeon).", "VASP, MS2 relaxation (20 atoms, 72 k-points, 5 steps): 2.1 min on 16 vCPUs (AMD EPYC).", "VASP, MS2 single point with band energies (20 atoms, 120 k-points, bands at 182 k-points): 6.1 min on 16 vCPUs (AMD EPYC).", "Together these used 2.5 vCPU-hours."]}}